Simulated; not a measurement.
{"formula": "Cs4CmO4", "space_group": "C2/m", "property": "relaxed structure and formation energy", "method": {"name": "r²SCAN+rVV10", "program": "dft", "known_error": "On compounds of Pa to Cm in our tests, with or without rVV10, it missed over 50 measured formation enthalpies by 0.07 to 0.08 eV per atom and 147 volumes by 2.2% on average."}, "notes": ["DFT took every step of the relaxation. No distortion of lower symmetry was looked for, except any that an order of spins or orbitals brings, so the crystal may be unstable against one.", "The values with spin–orbit coupling rest on a further run, with no atom moved and the spins started along c. All the others leave it out. With Pa to Cm we haven't tested the coupling's effect on the formation energy against measurement, and it can differ much between functionals and between programs.", "The hull is built from a list of measured and predicted phases of these elements, in the same method. Most of those were relaxed by a learned potential and then loosely by DFT, which in a few left the potential's cell as it was.", "In our tests the cohesive energies of Th to Cm missed by up to 1 eV per atom.", "The density takes Cm's mass number as 247.", "A label such as Cs1 counts that element's sites, in the structure's order.", "The formation energy is relative to bcc Cs, antiferromagnetic distorted double hcp Cm and O₂ molecules.", "Our list of phases has no other structure of this formula, so none was compared.", "Nearly all the compounds of Cm from which the hull is built are copies of like elements' compounds, so a missing competing phase is likelier than usual.", "A partly filled 5f shell has several states in r²SCAN, and a calculation can end in one that is up to 0.1 eV per atom above the lowest, with another gap and another ranking of the magnetic orders.", "The moments on curium are the spins alone, without the orbital moment, which opposes the spin and is usually as large or larger. The real moments on curium, and their order, may be quite different, or they may vanish.", "Curium has no stable isotope, so this crystal is radioactive.", "r²SCAN+rVV10 can choose the wrong magnetic order, or give one to a crystal that really has none."], "values": {"formation_energy_eV_per_atom": -1.913, "energy_above_hull_meV_per_atom": 0, "cohesive_energy_eV_per_atom": 3.98, "band_gap_eV": 0.74, "gap_is_direct": false, "least_direct_gap_eV": 0.82, "density_g_per_cm3": 6.52, "volume_Å3_per_atom": 23.84, "magnetic_order": "antiferromagnetic", "kind_of_order_is_decided_in_this_method": true, "net_moment_μB_per_formula_unit": 0.0, "formation_energy_with_spin_orbit_eV_per_atom": -1.933, "band_gap_with_spin_orbit_eV": 0.7, "dimensions_of_bonding": 3, "is_polar": false, "nearest_neighbours_Å": {"Cm–O": 2.1, "Cs–O": 2.73}, "neighbours": {"Cs1": "5 O (1 at 2.74, 2 at 2.95 and 2 at 3.23 Å)", "Cs2": "4 O (1 at 2.73, 2 at 2.76 and 1 at 3.42 Å) [CsO₄, all to one side, with angles of 71, 86, 101 and 169°]", "Cm": "6 O (2 at 2.10 and 4 at 2.42 Å, the nearest two 180° apart) [CmO₆ octahedron, uneven bonds, angles 78 to 102°]", "O1": "1 Cm at 2.10 Å and 5 Cs (2 at 2.76, 2 at 2.95 and 1 at 3.42 Å)", "O2": "2 Cm at 2.42 Å (102° apart) and 4 Cs (1 at 2.73, 1 at 2.74 and 2 at 3.23 Å)"}, "shortest_distances_of_other_pairs_Å": {"Cs–Cs": 3.76, "Cm–Cm": 3.76, "Cs–Cm": 3.84}, "lowest_mixture_of_other_formulas": [{"formula": "Cs5CmO4", "space_group": "P2_1/c", "share_of_atoms": 0.556, "formation_energy_eV_per_atom": -1.828, "structure_is_by_analogy": true}, {"formula": "Cs2O2", "space_group": "Immm", "share_of_atoms": 0.222, "formation_energy_eV_per_atom": -1.225, "structure_is_from": "the Materials Project"}, {"formula": "CsCmO2", "space_group": "P6_3/mmc", "share_of_atoms": 0.222, "formation_energy_eV_per_atom": -2.753, "structure_is_by_analogy": true}], "energy_above_that_mixture_meV_per_atom": -13}, "structure": {"cell": {"a": 13.702, "b": 3.761, "c": 9.945, "beta": 123.14}, "sites": [["Cs", "4i", 0.2028, 0, 0.8071], ["Cs", "4i", 0.4018, 0, 0.6095], ["Cm", "2a", 0, 0, 0], ["O", "4i", 0.1499, 0, 0.2349], ["O", "4i", 0.426, 0, 0.0718]], "relaxed_in": "r²SCAN+rVV10", "before_relaxation": {"source": "a guess, made by putting other elements into another crystal's structure, with its cell estimated from like compounds, by learned potentials and a fit to DFT's volumes", "space_group": "C2/m", "cell": {"a": 13.658, "b": 3.705, "c": 10.357, "beta": 120.23}, "sites": [["Cs", "4i", 0.2082, 0, 0.8151], ["Cs", "4i", 0.4032, 0, 0.6297], ["Cm", "2a", 0, 0, 0], ["O", "4i", 0.1479, 0, 0.2234], ["O", "4i", 0.4286, 0, 0.0672]]}}, "notes_on_the_results": {"notes": ["Through its 6 O, Cm shares edges with 2 Cm. That count leaves out Cs.", "The strongest bonds, judged by their lengths, form a three-dimensional network, which would be layers without the Cs–O bonds of 3.42 Å or more.", "The relaxed crystal is itself among the listed phases, one built by analogy with a form of Cs₄CeO₄.", "Its gap is called direct or indirect in the zone of the magnetic cell, which is twice as large as the crystal's primitive cell and folds its bands. r²SCAN puts the filled 5f levels of curium too high and the empty ones too low, so the real gap may be much wider than r²SCAN's, as it was by 1.5 to 2 eV in our tests of three dioxides."]}, "run_times": {"relaxation_and_ground_state": ["r²SCAN+rVV10 single point (9 atoms, 48 k-points, spin-polarised): 70 s on 4 vCPUs (Intel Xeon).", "r²SCAN+rVV10 single point, 20 runs (spin-polarised): from 7 s (9 atoms, 120 k-points, light settings) to 61 s (9 atoms, 270 k-points, light settings) on 16 vCPUs, summing to 8.3 min.", "r²SCAN+rVV10 relaxation, 4 runs (spin-polarised): from 29 s (9 atoms, 108 k-points, 2 steps) to 4.5 min (18 atoms, 48 k-points, 9 steps) on 16 vCPUs (Intel Xeon), summing to 9.9 min.", "r²SCAN+rVV10 single point with band energies, 4 runs (18 atoms, spin-polarised): from 44 s (36 k-points, bands at 16 k-points) to 2.2 min (120 k-points, bands at 191 k-points) on 16 vCPUs (Intel Xeon), summing to 5.1 min.", "r²SCAN+rVV10+SOC single point with band energies (18 atoms, 36 k-points, bands at 16 k-points): 3.8 min on 16 vCPUs (Intel Xeon).", "Together these used 7.3 vCPU-hours."]}}